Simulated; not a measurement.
{"formula": "Ru", "space_group": "Fm-3m", "property": "plasma frequency and Fermi velocity", "method": {"name": "r²SCAN", "program": "The DFT code and BoltzTraP2 26.3.1", "known_error": "In our tests on 28 metals, its plasma frequencies missed the measured ones by 13% in the median and were mostly too high, most of all in the magnets Fe and FeSn, at 1.7 and 2.6 times the measured."}, "notes": ["BoltzTraP2 interpolated the bands from 413 irreducible k-points. The sums over the Fermi surface are at 300 K, without spin–orbit coupling. The plasma frequency is Drude's, unscreened. All electrons are taken to have one mean free path λ, which isn't calculated. Correlations that make electrons heavier are left out.", "The remaining notes are on the crystal's structure and ground state.", "A real form can lie above another if it is made at high pressure or temperature. DFT can also misrank two forms, as r²SCAN puts rutile above anatase, and hcp Co above bcc."], "structure": {"cell": {"a": 3.785}, "sites": [["Ru", "4a", 0, 0, 0]], "relaxed_in": "r²SCAN", "starting_structure": "a calculated one from the Alexandria database"}, "values": {"plasma_frequency_eV": 10.8, "rms_fermi_velocity_1e5_m_per_s": 7.6, "resistivity_times_mean_free_path_1e-16_ohm_m2": 3.49}, "measured": ["Measured on Ru (P63/mmc): product of resistivity and mean free path 5.06 10⁻¹⁶ Ω m² (film, by Fuchs' model, Fuchs-Sondheimer fit of resistivity against thickness)."], "ground_state": {"method": "r²SCAN", "program": "dft", "energy_above_hull_meV_per_atom": 124, "magnetic_order": "none"}, "notes_on_the_results": {"notes": ["On their own k-mesh, these sums have 1.05 states per eV and atom at the Fermi level.", "The remaining notes are on the crystal's structure and ground state.", "Another structure of this formula, a measured one (COD 9017842) in space group P6_3/mmc, lies 122 meV per atom below the crystal."]}, "run_times": {"this_property": ["r²SCAN single point with band energies, 3 runs (1 atom, 15×15×15 k-mesh): from 4 s (bands at 320 k-points) to 5 s (bands at 413 k-points) on 4 vCPUs (AMD EPYC), summing to 14 s.", "BoltzTraP2, band interpolation and Boltzmann transport, 2 runs (1 atom, 4 bands): 8 s (165 irreducible k-points) and 9 s (413 irreducible k-points) on 4 vCPUs (Intel Xeon).", "Together these used 2.1 vCPU-minutes."]}}